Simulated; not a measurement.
{"formula": "Fe8SiO12", "space_group": "P2_1/m", "property": "magnetic ground state among collinear orders", "method": {"name": "r²SCAN+U (U = 2.5 eV on Fe)", "program": "dft", "known_error": "On oxides and halides with a U in our tests, it told rightly whether a magnet has a net moment or is an antiferromagnet in 158 of 184, missed measured ordered moments by 0.3 μB on average, and gave an order to 10 of 11 that really have none. Its competing phases and elements may have used any of our builds. Put on one zero, their energies agreed within 0.13 meV per atom in nine of ten, but about one magnetic run in fifty ended in another state."}, "notes": ["The moments are spins alone, and a site's is that within a sphere whose radius is about 0.4 of its atom's shortest bond.", "A label such as Fe1 counts that element's sites, in the structure's order.", "In our tests on oxides, the gap in r²SCAN with a U missed measured ones by 0.5 eV on average, and was about as often too wide as too narrow."], "caution": "Some of these results are doubtful; see the notes after them.", "values": {"magnetic_order": "antiferromagnetic", "kind_of_order_is_decided_in_this_method": true, "net_moment_μB_per_formula_unit": 0.0, "site_moments_μB": {"Fe1": [3.45, -3.45], "Fe2": [3.72, -3.72], "Fe3": [3.72, -3.72], "Fe4": [3.37, -3.37], "Fe5": [3.9, -3.9], "Fe6": [3.43, -3.43], "Fe7": [3.74, -3.74], "O1": [0.12, -0.12], "O2": [0.12, -0.12], "O3": [0.11, -0.11], "O5": [0.07, -0.07], "O7": [0.05, -0.05], "O8": [0.03, -0.03]}, "list_of_orders": [{"order": "the ground state's order (spins opposed in none of the Fe1–Fe4 pairs at 2.96 Å, all of the Fe7–Fe7 pairs at 2.96 Å, none of the Fe4–Fe7 pairs at 3.02 Å, all of the Fe4–Fe6 pairs at 3.03 Å and all of the Fe7–Fe7 pairs at 4.19 Å)", "energy_meV_per_magnetic_atom": -133}, {"order": "spins opposed in none of the Fe1–Fe4 pairs at 2.96 Å, all of the Fe7–Fe7 pairs at 2.96 Å, none of the Fe4–Fe7 pairs at 3.02 Å, none of the Fe4–Fe6 pairs at 3.03 Å and all of the Fe7–Fe7 pairs at 4.19 Å", "energy_meV_per_magnetic_atom": -128}, {"order": "spins opposed in all of the Fe1–Fe4 pairs at 2.96 Å, none of the Fe7–Fe7 pairs at 2.96 Å, all of the Fe4–Fe7 pairs at 3.02 Å, all of the Fe4–Fe6 pairs at 3.03 Å and none of the Fe7–Fe7 pairs at 4.19 Å", "energy_meV_per_magnetic_atom": -110}, {"order": "parallel spins", "energy_meV_per_magnetic_atom": 0}]}, "structure": {"cell": {"a": 8.355, "b": 5.915, "c": 8.999, "beta": 90.26}, "sites": [["Fe", "2a", 0, 0, 0], ["Fe", "2e", 0.1371, 0.25, 0.6783], ["Fe", "2e", 0.3817, 0.25, 0.9898], ["Fe", "2e", 0.7523, 0.25, 0.8363], ["Fe", "2e", 0.7545, 0.25, 0.1625], ["Fe", "2e", 0.7832, 0.25, 0.4985], ["Fe", "4f", 0.4949, 0.0166, 0.3352], ["Si", "2e", 0.1314, 0.25, 0.3295], ["O", "2e", 0.0074, 0.25, 0.1863], ["O", "2e", 0.0273, 0.25, 0.4852], ["O", "2e", 0.5081, 0.25, 0.1667], ["O", "2e", 0.5124, 0.25, 0.8187], ["O", "2e", 0.5291, 0.25, 0.5077], ["O", "2e", 0.9962, 0.25, 0.8406], ["O", "4f", 0.2444, 0.0226, 0.3314], ["O", "4f", 0.2487, 0.5068, 0.9891], ["O", "4f", 0.2618, 0.5119, 0.6744]], "relaxed_in": "r²SCAN+U (U = 2.5 eV on Fe)", "starting_structure": "a calculated one from the Materials Project"}, "ground_state": {"method": "r²SCAN+U", "program": "dft", "energy_above_hull_meV_per_atom": 8}, "notes_on_the_results": {"notes": ["By their coarse meshes of k-points, the list's energies can be several meV off.", "Spins are parallel out to 2.96 Å, and opposed in all of the Fe7–Fe7 pairs at 2.97 Å and in none of the Fe5–Fe7 pairs at 3.01 Å. The pairs that O bridges at over 140° are Fe–O–Fe at 4.19 Å (165°), all opposed.", "This is the lowest state found from 62 collinear starts. The list's distances and energies, per Fe, are from rougher runs with fewer k-points, on the structure relaxed from parallel spins. With the two compared states relaxed and with the full k-points, this state lies 140 meV per Fe below parallel spins. The list leaves out further states, from −108 up.", "The electrons with a U may settle in several states, and this is the lowest that a search found in this cell."]}}